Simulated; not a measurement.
{"formula": "CuCrF5", "space_group": "C2/m", "property": "magnetic ground state among collinear orders", "method": {"name": "r²SCAN+U (U = 3 eV on Cu and 1 eV on Cr)", "program": "dft", "known_error": "On oxides and halides with a U in our tests, it told rightly whether a magnet has a net moment or is an antiferromagnet in 158 of 184, missed measured ordered moments by 0.3 μB on average, and gave an order to 10 of 11 that really have none. Its competing phases and elements may have used any of our builds. Put on one zero, their energies agreed within 0.13 meV per atom in nine of ten, but about one magnetic run in fifty ended in another state."}, "notes": ["The moments are spins alone, and a site's is that within a sphere whose radius is about 0.4 of its atom's shortest bond.", "A label such as F3 counts that element's sites, in the structure's order.", "In our tests on five chlorides and bromides, the gap in r²SCAN with a U was up to 1.5 eV too narrow. We have tested no fluoride, whose gap may be several eV too narrow.", "With a U, an order of the d orbitals can distort a crystal far more than it really does."], "caution": "Some of these results are doubtful; see the notes after them.", "structure": {"cell": {"a": 6.939, "b": 7.532, "c": 3.785, "beta": 114.61}, "sites": [["Cu", "2a", 0, 0, 0], ["Cr", "2b", 0, 0.5, 0], ["F", "2d", 0, 0.5, 0.5], ["F", "4g", 0, 0.248, 0], ["F", "4i", 0.1973, 0, 0.7626]], "relaxed_in": "r²SCAN+U (U = 3 eV on Cu and 1 eV on Cr)", "starting_structure": "a calculated one from the Alexandria database"}, "values": {"magnetic_order": "antiferromagnetic", "kind_of_order_is_decided_in_this_method": true, "net_moment_μB_per_formula_unit": 0.0, "site_moments_μB": {"Cu": [0.8, -0.8], "Cr": [2.39, -2.39], "F3": [0.03, -0.03], "F2": [0.06, -0.06]}, "list_of_orders_from_another_structure_or_filling": [{"order": "the ground state's order (spins opposed in half of the Cr–Cu pairs at 3.65 Å, all of the Cu–Cu pairs at 3.73 Å, all of the Cr–Cr pairs at 3.73 Å, none of the Cr–Cu pairs at 3.75 Å and all of the Cu–Cu pairs at 6.27 Å)", "energy_meV_per_magnetic_atom": -17.4}, {"order": "spins opposed in half of the Cr–Cu pairs at 3.65 Å, all of the Cu–Cu pairs at 3.73 Å, all of the Cr–Cr pairs at 3.73 Å, half of the Cr–Cu pairs at 3.75 Å and all of the Cu–Cu pairs at 6.27 Å", "energy_meV_per_magnetic_atom": -11.7}, {"order": "spins opposed in half of the Cr–Cu pairs at 3.65 Å, all of the Cu–Cu pairs at 3.73 Å, all of the Cr–Cr pairs at 3.73 Å, half of the Cr–Cu pairs at 3.75 Å and none of the Cu–Cu pairs at 6.27 Å", "energy_meV_per_magnetic_atom": -11.4}, {"order": "spins opposed in half of the Cr–Cu pairs at 3.65 Å, all of the Cu–Cu pairs at 3.73 Å, all of the Cr–Cr pairs at 3.73 Å, all of the Cr–Cu pairs at 3.75 Å and all of the Cu–Cu pairs at 6.27 Å", "energy_meV_per_magnetic_atom": -4.7}, {"order": "parallel spins", "energy_meV_per_magnetic_atom": 0}, {"order": "Cr opposed to Cu (spins opposed in all of the Cr–Cu pairs at 3.65 Å, none of the Cu–Cu pairs at 3.73 Å, none of the Cr–Cr pairs at 3.73 Å, all of the Cr–Cu pairs at 3.75 Å and none of the Cu–Cu pairs at 6.27 Å)", "energy_meV_per_magnetic_atom": 4.0}]}, "ground_state": {"method": "r²SCAN+U", "program": "dft", "energy_above_hull_meV_per_atom": 39}, "notes_on_the_results": {"notes": ["By their coarse meshes of k-points, the list's energies can be several meV off.", "The runs in the list of orders had another structure, spin state or filling of the orbitals than the ground state, so their energies don't measure the coupling of its spins.", "The crystal's relaxation began in space group Immm with 7 atoms in the primitive cell, and didn't keep that symmetry.", "Spins are opposed in all of the Cr–Cu pairs at 3.47 Å and in none at 3.77 Å. The pairs that F bridges at over 140° are Cr–F–Cu at 3.77 Å (180°), all parallel; and Cr–F–Cr at 3.78 Å (180°), all opposed.", "This is the lowest state found from 11 collinear starts. The list's distances and energies, per Cu or Cr atom, are from rougher runs with fewer k-points, on the structure to which parallel spins first relaxed. With the two compared states relaxed and with the full k-points, this state lies 20 meV per Cu or Cr atom below parallel spins. The list leaves out further states, from −8.6 up.", "Parallel spins gain 84 meV per Cu or Cr atom by a distortion that changes the crystal's symmetry, to which an opposed order led, and the comparison allows for that.", "The electrons with a U may settle in several states, and this is the lowest that a search found in this cell. The orbitals with a U have less symmetry than the starting structure, and the atoms were free to follow."]}}